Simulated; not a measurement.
{"formula": "Rb2MgFeH6", "space_group": "P-3m1", "property": "lattice thermal conductivity", "of": {"temperature_K": 300}, "method": {"name": "the phonons' Boltzmann equation with three-phonon, four-phonon and isotope scattering, and wave-like tunnelling between branches, on forces from r²SCAN", "program": "The DFT code, and phono3py 4.13, with our own scripts for the force constants, the four-phonon rates and the isotopes' scattering", "known_error": "In our test of r²SCAN near 300 K on 44 crystals that are bonded in three dimensions, it lay typically 13% above single crystals' measured values and 50% above polycrystals', and one in ten was off by a factor of 2. None of those was a metal or a magnet, or held hydrogen. Our first tests had four-phonon rates from the quartic constants alone. With this record's method, on r²SCAN's or r²SCAN+rVV10's forces from the DFT code, 68 crystals' conductivities near 300 K lay a median of 12% above their measured values, and missed them by a factor of 1.3 on average. Most of those have no molecular ion."}, "notes": ["The crystal is taken as perfectly ordered, and any mixing of its elements on one kind of site, as in a solid solution, would usually lower the conductivity, and greatly if their masses differ widely.", "The conductivity is a mean over directions, for the perfect lattice as it is at 0 K, whether or not that survives to this temperature.", "The force constants were fitted to the forces in 96 randomly displaced supercells, with Born charges found by perturbation theory with r²SCAN.", "The strongest bonds set the cubic forces' share, which says little of a loosely held atom.", "The carriers' medians are weighted by the heat that each mode carries, and that of the free path needn't be the product of the other two. These medians follow whichever modes still carry the heat, so more scattering can raise them.", "The carriers' speed along a direction is only its part that way, and the figures that name no direction are of the mean.", "Branches are counted from the lowest at each wavevector.", "The phonons' mesh has 891 wavevectors, and a listed mode's share of the heat is that of all its equivalent wavevectors together. The modes nearest Γ also stand for the longer waves that the mesh misses, so their shares, and those of the lowest frequencies, depend on the mesh.", "Tunnelling between branches is in the conductivity, and is left out of the shares of the heat and of the medians.", "The grains' walls are taken to scatter every phonon. The values by axis within one grain include tunnelling.", "Hydrogen's zero-point motion is large, and its effect on the force constants is left out. In our test, r²SCAN gave LiH 1.5 times its measured conductivity, and NaH 3 times a pressed pellet's.", "Wavevectors q are in the reciprocal axes of the conventional cell.", "The remaining notes are on the crystal's structure and ground state.", "The gap in r²SCAN is typically 20 to 30% too narrow, by our tests."], "values": {"conductivity_W_per_m_K": 7.9, "conductivity_by_axis_W_per_m_K": {"a": 2.6, "b": 2.6, "c": 18}, "isotopically_pure_conductivity_W_per_m_K": 8.6, "conductivity_in_100_nm_grains_W_per_m_K": 6.1, "conductivity_by_axis_within_one_100_nm_grain_W_per_m_K": {"a": 1.9, "b": 1.9, "c": 14}, "frequency_below_which_heat_is_carried_in_100_nm_grains_cm-1": {"50%": 154, "90%": 266}, "percent_of_heat_by_the_lowest_three_branches_in_100_nm_grains": 22, "lattice_thermal_diffusivity_mm2_per_s": 5.4, "isochoric_heat_capacity_MJ_per_m3_K": 1.45, "heat_carriers": {"median_free_path_nm": 24, "median_speed_km_per_s": 6.0, "median_lifetime_ps": 3.5, "percent_of_heat_capacity_that_carries_half_the_heat": 4.2}, "heat_carriers_along_the_best_direction": {"median_speed_km_per_s": 7.1, "median_lifetime_ps": 3.1, "percent_of_heat_capacity_that_carries_half_the_heat": 2.6}, "heat_carriers_along_the_worst_direction": {"median_speed_km_per_s": 1.5, "median_lifetime_ps": 13, "percent_of_heat_capacity_that_carries_half_the_heat": 0.96}, "frequency_below_which_heat_is_carried_cm-1": {"50%": 152, "90%": 266}, "percent_of_heat_by_frequency_cm-1": {"0 to 50": 23, "50 to 100": 18, "100 to 150": 6, "150 to 200": 16, "200 to 250": 18, "250 to 300": 13, "300 to 350": 1, "over 350": 4}, "percent_of_heat_by_branch": {"1": 8, "2": 10, "3": 9, "4": 2, "5": 1, "6": 5, "7 to 30": 65}, "modes_that_carry_the_most_heat": [{"branch": 3, "at": "q = (0, 1/9, 1/11)", "equivalent_wavevectors": 6, "frequency_cm-1": 36, "speed_km_per_s": 3.6, "lifetime_ps": 33, "percent_of_heat": 1.7}, {"branch": 3, "at": "q = (1/9, 0, 1/11)", "equivalent_wavevectors": 6, "frequency_cm-1": 36, "speed_km_per_s": 3.6, "lifetime_ps": 30, "percent_of_heat": 1.5}, {"branch": 3, "at": "q = (1/9, 0, 0)", "equivalent_wavevectors": 6, "frequency_cm-1": 26, "speed_km_per_s": 3.6, "lifetime_ps": 24, "percent_of_heat": 1.4}, {"branch": 7, "at": "q = (2/9, 2/9, 1/11)", "equivalent_wavevectors": 12, "frequency_cm-1": 98, "speed_km_per_s": 7.1, "lifetime_ps": 5.2, "percent_of_heat": 1.4}, {"branch": 9, "at": "q = (1/3, 1/9, 2/11)", "equivalent_wavevectors": 12, "frequency_cm-1": 154, "speed_km_per_s": 9.3, "lifetime_ps": 3.1, "percent_of_heat": 1.4}, {"branch": 7, "at": "q = (1/9, 1/3, 1/11)", "equivalent_wavevectors": 12, "frequency_cm-1": 97, "speed_km_per_s": 7.2, "lifetime_ps": 4.9, "percent_of_heat": 1.4}, {"branch": 9, "at": "q = (1/3, 2/9, 2/11)", "equivalent_wavevectors": 12, "frequency_cm-1": 152, "speed_km_per_s": 9.4, "lifetime_ps": 2.9, "percent_of_heat": 1.4}, {"branch": 9, "at": "q = (2/9, 1/3, 2/11)", "equivalent_wavevectors": 12, "frequency_cm-1": 152, "speed_km_per_s": 9.4, "lifetime_ps": 2.9, "percent_of_heat": 1.3}], "heat_capacity_weighted_anharmonic_linewidth_percent_of_frequency": 2.2, "cubic_forces_at_classical_thermal_displacements_percent_of_harmonic": 20, "four_phonon_percent_of_heat_carrying_phonons_scattering": 8, "tunnelling_percent_of_conductivity": 1}, "structure": {"cell": {"a": 6.008, "c": 4.766}, "sites": [["Rb", "2d", "1/3", "2/3", 0.2848], ["Mg", "1a", 0, 0, 0], ["Fe", "1b", 0, 0, 0.5], ["H", "6i", 0.1296, 0.8704, 0.694]], "relaxed_in": "r²SCAN", "starting_structure": "a guess, made by putting other elements into another crystal's structure, and relaxing or resizing it with learned potentials"}, "ground_state": {"method": "r²SCAN", "program": "dft", "energy_above_hull_meV_per_atom": 0, "magnetic_order": "none"}, "notes_on_the_results": {"notes": ["The isotopes' scattering is by Tamura's formula, with each atom's density of modes from our own sum over 33,333 wavevectors, in place of phono3py's widths.", "The four-phonon rates are our own sum of the golden rule. Beside the quartic constants, their amplitude has the cubic ones in second order, which cancel much of the quartic term where stiff bonds swing.", "Resonances, which the three-phonon rates already count, are subtracted from the four-phonon ones, and a rate that then falls below zero is set to zero.", "The conductivity would be 17% higher without four-phonon scattering, and 6% lower in the relaxation-time approximation.", "Our own correction for the longest sound waves, which phono3py's mesh samples poorly, gives 4% of the conductivity.", "By the fitted force constants, the lowest optical mode at Γ is 61 cm⁻¹, moving the atoms mostly along c, with 100% of its kinetic energy on Rb; and the lowest mode of the waves that double the cell, at M, is 43 cm⁻¹, moving the atoms mostly along c, with 59% of its kinetic energy on Rb, 27% on Fe and 11% on Mg. A mode can be low because its atoms are heavy, so these shares needn't show which atom is held most loosely.", "A separate calculation of its harmonic spectrum, by frozen waves, found no imaginary mode at its own wavevectors."]}, "run_times": {"this_property": ["Drawing of randomly displaced supercells: 2 s on 4 vCPUs (Intel Xeon).", "r²SCAN single point, 84 runs: from 3 s (40 atoms, 12 k-points) to 24 s (50 atoms, 12 k-points) on 16 vCPUs, summing to 14 min.", "r²SCAN single point, 16 runs (30 atoms): from 12 s (12 k-points) to 35 s (18 k-points) on 4 vCPUs (Intel Xeon), summing to 5.9 min.", "r²SCAN DFPT permittivity and Born charges with their ground state (10 atoms, 150 k-points, further k-points of its own for the field's response): 13 s on 16 vCPUs (Intel Xeon).", "phono3py and our own script, phonon Boltzmann transport with three-phonon scattering and randomly sampled four-phonon processes, after a fit of force constants to given forces (10 atoms, 891 three-phonon q-points): 11 min on 16 vCPUs (AMD EPYC).", "Together these used 7.2 vCPU-hours."]}}